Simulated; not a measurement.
{"fragment": "Zr(CH3O)(MeCp)2(CH3)", "formula": "ZrC14H20O", "abbreviations": {"MeCp": "methylcyclopentadienyl, C6H7"}, "face": "D0₂₃-ZrAl₃(110)", "about": "Part of a network of reactions for the thermal atomic layer deposition of ZrAl3 on itself. The slab was cut from the crystal at rev-vdW-DF2's lattice (a = 4.007, c = 17.296 Å), and is 8.6 Å thick, with its lowest 57% of atoms held and Al outermost. In rev-vdW-DF2 it had the lowest surface energy of 26 endings of 5 low-index faces that aren't polar, each in its smallest cell, at chemical potentials midway between those of the film's equilibria with its two neighbouring solids. In rev-vdW-DF2's tests of this slab with Cl, CO and an adatom, a finer k-mesh than the energies' moved an energy of adsorption by up to 0.03 eV (1.9%), a wider cell (where the site was the same) by 0.01 eV (0.7%), and more held layers by 0.05 eV (3.6%), where the percentages are of those energies' mean size. The film is taken to be this form of the crystal, though it may grow in another, or be amorphous.", "method": "Plane-wave PAW DFT. rev-vdW-DF2 made the structures and vibrations, from starts that learned potentials proposed, and r²SCAN+rVV10, optB88-vdW and RPBE are single points on those structures. optB88-vdW is close kin to rev-vdW-DF2, so their agreement shows little, and RPBE has no dispersion, so it binds large fragments too weakly. A star marks what is adsorbed. Each fragment is alone in its cell on a clean face, where a film that grows is crowded and rough. Energies are electronic, with no zero-point energy unless they say so. The slab is Al110Zr30, with its lowest 80 atoms held, in a cell of 2.45 nm² by 27.5 Å, with a dipole correction. Its k-mesh is 2×2 shifted for structures and 2×2 shifted for energies, which are extrapolated from a Gaussian smearing of 0.2 eV. Each energy had a search for lower electronic states. rev-vdW-DF2's also tested for a magnet, and the other methods have spin only where it found one. Free molecules and solids were relaxed in rev-vdW-DF2 too, in cells and meshes of their own, and each method has one cutoff for them and the slab. Atoms count as bonded within 1.22 times the sum of their covalent radii plus 0.1 Å, and hollows of different stacking aren't told apart. Wavenumbers are with the slab held still, so by the reduced mass the stretch of a bond to one of its atoms is too low, by up to about half where that atom is much the lighter.", "search": "The learned potential PET-MAD relaxed 112 starts, which were made by bringing the free molecule down onto the face, so a form that lies behind a barrier isn't among them. It then tried 96 changes to the lowest. Another learned potential relaxed 144 more starts. DFT relaxed 4 of the proposed structures. Its metal stayed off the slab. ", "known_errors": ["Against 9 binding energies of H, O and small molecules on Ru, Rh and Ir, derived from measurements, the mean absolute error was 0.33 eV (29% of the mean size) in rev-vdW-DF2, 0.49 (43%) in r²SCAN+rVV10, 0.33 (29%) in optB88-vdW and 0.29 (25%) in RPBE. In rev-vdW-DF2, all of them were too strong. RPBE's error is mostly that of NH₃ and two alkanes, which it binds too weakly or not at all. In rev-vdW-DF2, 7 differences between them of over 0.2 eV (0.61 on average) were 25% off, and 100% had the right sign. So rev-vdW-DF2 missed our pass mark (0.2 eV and 25%, with differences under 50% off and 85% right in sign). Trends between faces are barely tested. No measured case had a halogen, a precursor or a large ligand, or was on Mo or a compound.", "In all 26 whole reactions that were checked against tabulated enthalpies (of metal halides, carbonyls and RuO₄), all four methods put the way from the gaseous precursor to the film too far uphill, by a mean 1.6 to 1.9 eV a molecule (47% to 57% of the mean size). Their spread doesn't show this error, and how it's shared among the steps is unknown.", "A random 75 early fragments were searched again, about three times as hard and from another seed. In rev-vdW-DF2 that found a state over 0.1 eV lower (3% of a mean formation energy) in 6 of them, by at most 0.8 eV. The larger ones among them had had about 50 to 65 starts on PET-MAD, where later ones have 112."], "adsorption_energy_eV": {"reaction": "Zr(CH3O)(MeCp)2(CH3)(g) → Zr(CH3O)(MeCp)2(CH3)*", "rev-vdW-DF2": -1.31, "r²SCAN+rVV10": -1.42, "optB88-vdW": -1.47, "RPBE": 0.22, "range": "1.69 eV, 153% of their mean size (0.16 eV without RPBE)", "signs": "differ, but only by RPBE's"}, "formation_energy_eV": {"reaction": "Zr(solid) + 14 CH4(g) + H2O(g) → Zr(CH3O)(MeCp)2(CH3)* + 19 H2(g)", "rev-vdW-DF2": 9.87, "r²SCAN+rVV10": 11.26, "optB88-vdW": 9.45, "RPBE": 13.77, "range": "4.32 eV, 39% of their mean size (1.81 eV without RPBE)", "signs": "agree"}, "desorption": {"about": "Whole, by detailed balance with an ideal gas, assuming that every collision sticks with no barrier, on 15 sites a nm². It may react sooner. The adsorbate's atoms vibrate harmonically on a rigid slab, with imaginary modes and those under 50 cm⁻¹ raised to that, which understates the entropy of what is loosely bound.", "°C": [200, 300, 400], "rev-vdW-DF2_zero_point_change_on_adsorbing_eV": 0.05, "free_energy_of_adsorption_at_10_Pa_eV": {"rev-vdW-DF2": [0.31, 0.63, 0.95], "r²SCAN+rVV10": [0.19, 0.52, 0.84], "optB88-vdW": [0.14, 0.47, 0.79]}, "log10_rate_constant_per_s": {"rev-vdW-DF2": [7.0, 9.2, 10.7], "r²SCAN+rVV10": [5.7, 8.2, 9.9], "optB88-vdW": [5.2, 7.8, 9.5], "range": [1.8, 1.4, 1.2]}, "unbound_at_this_structure_or_too_weakly_bound_for_a_rate_in": ["RPBE"]}, "in_rev-vdW-DF2": {"bonded": "O to 1 Al", "bonds_to_the_slab_Å": {"O36–Al(s)": [1.93]}, "own_bonds_Å": {"Zr1–C2": 2.26, "Zr1–C10": 2.61, "C6–C10": 1.5, "Zr1–C11": 2.52, "C10–C11": 1.42, "Zr1–C13": 2.49, "C11–C13": 1.43, "Zr1–C15": 2.54, "C13–C15": 1.42, "Zr1–C17": 2.58, "C10–C17": 1.42, "C15–C17": 1.42, "Zr1–C23": 2.61, "C19–C23": 1.5, "Zr1–C24": 2.57, "C23–C24": 1.42, "Zr1–C26": 2.52, "C24–C26": 1.42, "Zr1–C28": 2.49, "C26–C28": 1.41, "Zr1–C30": 2.51, "C23–C30": 1.42, "C28–C30": 1.43, "Zr1–O36": 2.16, "C32–O36": 1.44}, "bader_charge_e": -0.28, "bader_charges_e": {"Zr1": 2.05, "C2": -0.45, "C6": 0.04, "C10": -0.09, "C11": -0.17, "C13": -0.17, "C15": -0.14, "C17": -0.16, "C19": 0.03, "C23": -0.09, "C24": -0.15, "C26": -0.13, "C28": -0.16, "C30": -0.18, "C32": 0.44, "O36": -1.33}, "work_function_eV": {"clean": 4.21, "with_it": 3.44}, "largest_move_of_a_slab_atom_Å": 0.21, "wavenumbers_cm-1": "25 35 37 46 52 54 70 98 138 144 157 174 179 187 197 219 226 231 239 242 257 263 279 317 326 332 334 337 349 436 455 519 594 600 601 605 628 631 685 782 789 792 797 825 832 841 844 884 887 926 927 954 962 966 1008 1011 1022 1025 1044 1048 1061 1067 1076 1120 1145 1222 1225 1231 1235 1345 1348 1352 1362 1367 1373 1388 1392 1393 1400 1412 1417 1423 1429 1439 1446 1449 1485 1485 2852 2898 2922 2938 2940 2973 2974 2988 2990 3004 3017 3017 3092 3096 3120 3124 3134 3143 3146 3158", "structure_Å": "Zr1 0.00 0.00 3.64; C2 -1.55 -1.25 2.58; H3 -2.18 -0.57 1.99; H4 -0.97 -1.89 1.89; H5 -2.21 -1.91 3.17; C6 -0.15 -3.71 3.83; H7 -0.33 -3.84 2.75; H8 -1.12 -3.72 4.35; H9 0.41 -4.60 4.16; C10 0.64 -2.48 4.13; C11 0.63 -1.75 5.34; H12 -0.04 -1.94 6.18; C13 1.68 -0.78 5.30; H14 1.95 -0.09 6.10; C15 2.33 -0.91 4.06; H16 3.18 -0.33 3.71; C17 1.68 -1.93 3.32; H18 1.93 -2.26 2.31; C19 -0.45 3.66 3.36; H20 0.49 4.05 3.77; H21 -0.32 3.50 2.28; H22 -1.21 4.44 3.47; C23 -0.88 2.42 4.08; C24 -2.00 1.61 3.75; H25 -2.64 1.74 2.88; C26 -2.17 0.63 4.76; H27 -2.96 -0.12 4.80; C28 -1.14 0.80 5.71; H29 -1.00 0.22 6.62; C30 -0.32 1.88 5.27; H31 0.54 2.29 5.80; C32 2.16 1.93 2.55; H33 3.12 1.48 2.25; H34 2.13 2.04 3.64; H35 2.09 2.92 2.08; O36 1.06 1.10 2.11; Al(s) 0.89 0.87 0.20"}, "run_times": ["a search for a fragment's poses with the learned potential PET-MAD (176 atoms): 2,183 s on 16 vCPUs (Intel Xeon).", "relaxations with a learned potential, and not DFT (176 atoms): 60 s on one shared H100.", "rev-vdW-DF2 relaxation of a slab, 5 runs (140 to 176 atoms): 65 to 2,656 s each on 16 vCPUs (AMD EPYC, Intel Xeon).", "rev-vdW-DF2 single point on a slab, with a search for lower electronic states, 3 runs (140 to 176 atoms): 54 to 602 s each on 16 vCPUs (AMD EPYC, Intel Xeon).", "r²SCAN+rVV10 single point on a slab, with a search for lower electronic states, 2 runs (140 to 176 atoms): 318 to 460 s each on 16 vCPUs (Intel Xeon).", "optB88-vdW single point on a slab, with a search for lower electronic states, 2 runs (140 to 176 atoms): 87 to 133 s each on 16 vCPUs (Intel Xeon).", "RPBE single point on a slab, with a search for lower electronic states, 2 runs (140 to 176 atoms): 33 to 110 s each on 16 vCPUs (AMD EPYC, Intel Xeon).", "rev-vdW-DF2 force constants of an adsorbate by finite differences in the DFT code, 6 runs (176 atoms): 1,407 to 4,128 s each on 16 vCPUs (AMD EPYC, Intel Xeon)."]}